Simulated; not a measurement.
{"formula": "CaMn5Br12", "space_group": "C2/m", "property": "effective masses", "method": {"name": "r²SCAN+U+rVV10 without spin–orbit coupling or phonons, as the bare bands' conductivity masses, averaged over each edge's carriers at 300 K", "program": "The DFT code and BoltzTraP2 26.3.1", "known_error": "We have no test on magnets, whose masses depend strongly on the functional and the U."}, "notes": ["The layers lie in the ab plane.", "A carrier's mass is the harmonic mean over directions.", "The distance to the next band is the least at one k-point, among the states within 0.1 eV of the edge.", "A density-of-states mass is that of one band with both spins which would hold as many carriers.", "Spin–orbit coupling splits a degenerate valence top, and can make the holes' density-of-states mass lighter.", "The moments are held in their order, which a real crystal may have lost at 300 K. Another order, even of nearly the same energy, can halve or double a heavy mass.", "Values are capped at 50 mₑ. A heavier mass is only rough, and the interpolation's noise can make it far too light.", "The calculated cell is nearly 3 copies of a smaller one. That folds the bands, so the next band can be the same one, brought from another wavevector.", "These masses can depend strongly on the U, and with the same U two codes differed by a quarter in one of our tests. Real carriers in such a crystal may hop as small polarons, which are left out.", "The remaining notes are on the crystal's structure and ground state.", "In our tests on five chlorides and bromides, the gap in r²SCAN with a U was up to 1.5 eV too narrow.", "r²SCAN+U+rVV10 can choose the wrong magnetic order, or give one to a crystal that really has none."], "caution": "The crystal's structure or ground state is in some doubt; see the notes after the results.", "structure": {"cell": {"a": 6.78, "b": 11.744, "c": 12.749, "beta": 79.8}, "sites": [["Ca", "2a", 0, 0, 0], ["Mn", "2d", 0, 0.5, 0.5], ["Mn", "4g", 0, 0.3333, 0], ["Mn", "4h", 0, 0.1666, 0.5], ["Br", "4i", 0.2058, 0, 0.3807], ["Br", "4i", 0.3938, 0, 0.8754], ["Br", "8j", 0.2066, 0.3336, 0.381], ["Br", "8j", 0.1346, 0.1762, 0.1246]], "relaxed_in": "r²SCAN+U+rVV10 (U = 1.7 eV on Mn)", "starting_structure": "a guess, made by putting other elements into another crystal's structure, and relaxing or resizing it with learned potentials"}, "values": {"electron_mass_mₑ": 1.7, "electron_masses_by_direction_mₑ": {"along b": 1.1, "along a": 1.1, "normal to the ab plane": "over 50"}, "electron_mass_within_layers_mₑ": 1.1, "electron_density_of_states_mass_mₑ": 3.7, "effective_density_of_conduction_states_at_300_K_per_cm3": 1.8e+20, "distance_to_the_next_conduction_band_of_its_spin_eV": 0.0, "distance_to_the_conduction_bottom_of_the_other_spin_eV": 0.12, "hole_mass_mₑ": 2.7, "hole_masses_by_direction_mₑ": {"along a": 1.8, "along b": 1.8, "normal to the ab plane": "over 50"}, "hole_mass_within_layers_mₑ": 1.8, "hole_density_of_states_mass_mₑ": 3.8, "effective_density_of_valence_states_at_300_K_per_cm3": 1.8e+20, "distance_to_the_next_valence_band_of_its_spin_eV": 0.0, "distance_to_the_valence_top_of_the_other_spin_eV": 0.07}, "ground_state": {"method": "r²SCAN+U+rVV10", "program": "dft", "energy_above_hull_meV_per_atom": 7, "magnetic_order": "ferrimagnetic", "kind_of_order_is_decided_in_this_method": false}, "notes_on_the_results": {"notes": ["Electrons: 1.12 mₑ along b, 1.13 along a and 610 normal to the ab plane, with a harmonic mean of 1.69. Within the layers the mass runs from 1.12 mₑ along b to 1.13 along a, with a harmonic mean of 1.13. Their density-of-states mass, that of one band with both spins which would hold as many carriers as all their valleys do, is 3.74 mₑ. At the edge's own wavevector, the next band of its spin lies 0.50 eV higher. Among the states within 0.1 eV of the edge, that vertical distance falls to zero. The other spin's edge lies about 0.12 eV higher.", "Holes: 1.82 mₑ along a, 1.83 along b and 760 normal to the ab plane, with a harmonic mean of 2.73. Within the layers the mass runs from 1.82 mₑ along a to 1.83 along b, with a harmonic mean of 1.82. Their density-of-states mass, that of one band with both spins which would hold as many carriers as all their valleys do, is 3.78 mₑ. Two bands of one spin meet at the edge, to within 5 meV. The other spin's edge lies about 0.07 eV lower.", "The remaining notes are on the crystal's structure and ground state.", "The magnetic order is undecided, since the lowest states are too close to rank with confidence."]}, "run_times": {"this_property": ["r²SCAN+U+rVV10 single point with band energies, 6 runs (18 atoms, 96 k-points, spin-polarised): from 26 s (bands at 34 k-points) to 2.3 min (bands at 320 k-points) on 16 vCPUs (Intel Xeon), summing to 8.3 min.", "BoltzTraP2, band interpolation and Boltzmann transport (18 atoms, 16 bands, 600 irreducible k-points): 22 s on 4 vCPUs (Intel Xeon).", "Together these used 2.2 vCPU-hours."]}}